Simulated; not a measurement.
{"formula": "Ni2InSn2", "space_group": "Pmmn", "property": "Mössbauer parameters", "of": {"nucleus": "119Sn"}, "method": {"name": "r²SCAN", "program": "dft", "known_error": "In our tests its isomer shifts missed 27 measured ones by 0.12 mm/s on average, and its splittings were typically a quarter off, and too large for tin(II)."}, "notes": ["The parameters are for atoms at rest. Velocities are for the γ ray of 23.87 keV. The splitting has the sign of eQVzz, for the excited level's tabulated quadrupole moment Q of −132 mb (Stone, IAEA, INDC(NDS)-0833, 2021). A site's number counts its element's sites in the structure's order.", "The isomer shift is against CaSnO₃ or SnO₂, from the density at the nucleus by a straight line that is fitted to the measured shifts of 27 sites. How well it ranks similar crystals hasn't been tested.", "Spin–orbit coupling is left out, which can move the gradients at and beside In and Sn. In our tests it moved some heavy elements' by next to nothing, and Bi's in Bi₂Se₃ by over half."], "structure": {"origin_choice": 2, "cell": {"a": 4.39, "b": 4.476, "c": 9.167}, "sites": [["Ni", "2a", 0.25, 0.25, 0.0059], ["Ni", "2a", 0.25, 0.25, 0.3362], ["In", "2b", 0.25, 0.75, 0.172], ["Sn", "2b", 0.25, 0.75, 0.497], ["Sn", "2b", 0.25, 0.75, 0.8334]], "relaxed_in": "r²SCAN", "starting_structure": "a calculated one from the Alexandria database"}, "values": {"sites": {"Sn1": {"isomer_shift_mm_per_s": 1.87, "quadrupole_splitting_mm_per_s": 0.11, "Vzz_1e21_V_per_m2": -1.29, "asymmetry": 0.14, "Vzz_axis": "along c (towards a neighbouring In)"}, "Sn2": {"isomer_shift_mm_per_s": 1.73, "quadrupole_splitting_mm_per_s": 0.81, "Vzz_1e21_V_per_m2": -9.24, "asymmetry": 0.57, "Vzz_axis": "along a"}}, "mean_isomer_shift_mm_per_s": 1.8}, "ground_state": {"method": "r²SCAN", "program": "dft", "energy_above_hull_meV_per_atom": 93, "magnetic_order": "none"}, "notes_on_the_results": {"notes": ["By Löwdin's projections, Sn1's valence shell holds 1.41 s and 2.70 p electrons, of which the p orbital along the axis of Vzz holds 0.91 electrons, and the two across it 0.90 each on average; Sn2's valence shell holds 1.35 s and 2.81 p electrons, of which the p orbital along the axis of Vzz holds 1.01 electrons, and the two across it 0.90 each on average. These counts move charge from anions to cations, so they compare only between sites with like neighbours, and to about 0.03 electron. In our tests an imbalance of under 0.2 electron followed the gradient poorly. In a few test crystals an s electron was worth about +3.6 mm/s of shift, and a p electron −0.4."]}, "run_times": {"this_property": ["r²SCAN single point with electric field gradients, 2 runs (10 atoms): 9 s (1,000 k-points) and 45 s (2,184 k-points) on 16 vCPUs.", "r²SCAN single point (10 atoms, 486 k-points): 80 s on 4 vCPUs (Intel Xeon).", "Together these used 20 vCPU-minutes."]}}